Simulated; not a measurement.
{"formula": "Ag2CdSnSe3S", "space_group": "Cm", "property": "point defect", "of": {"defect": "Sn vacancy"}, "method": {"name": "HSE06 supercell at one k-point, with the atoms held where r²SCAN+rVV10 left them after a search in PBEsol, and corrected for its size", "program": "VASP 6.6.1, with our DFT code for the band gap and the permittivities, our DFT code for the step to the valence-band top, and pydefect 0.10.1 for the correction", "known_error": "This sort of defect wasn't checked systematically, but donors' levels deeper than 0.1 eV were 0.3 eV from measured ones on average, and anion vacancies' 0.5 eV. Any check of this hybrid's levels against measurement, here or in the notes, used r²SCAN's step from the supercell's highest filled level to the valence-band top. None was repeated with the hybrid's own step, which is used here. That step is calculated in our DFT code, and is taken to be the same in VASP."}, "notes": ["The remaining notes are on the crystal's structure and ground state.", "r²SCAN+rVV10 puts Cu's and Ag's filled d levels too high, so such a compound's gap is typically 0.6 to 1.1 eV too narrow, and can close."], "caution": "Some of these results are doubtful; see the notes after them.", "values": {"host_band_gap_eV": 0.82, "stable_charges": [2, 1, 0], "transition_levels": [{"charges": "+2/+1", "above_valence_band_eV": 0.37, "below_conduction_band_eV": 0.46}, {"charges": "+1/0", "above_valence_band_eV": 0.69, "below_conduction_band_eV": 0.13}]}, "structure": {"cell": {"a": 8.29, "b": 8.4, "c": 7.368, "beta": 123.9}, "sites": [["Ag", "4b", 0, 0.2329, 0], ["Cd", "2a", 0.4971, 0, 0.4806], ["Sn", "2a", 1.0028, 0, 0.4867], ["Se", "2a", 0.6324, 0, 0.2278], ["Se", "4b", 0.1202, 0.2434, 0.7351], ["S", "2a", 0.1245, 0, 0.253]], "relaxed_in": "r²SCAN+rVV10", "starting_structure": "a calculated one from the Open Quantum Materials Database"}, "ground_state": {"method": "r²SCAN+rVV10", "program": "our DFT code", "energy_above_hull_meV_per_atom": 18, "magnetic_order": "none"}, "notes_on_the_results": {"notes": ["Charges from +2 to −4 were calculated, in a supercell of 48 atoms whose images lie 11.2 Å apart. There, at one mean-value k-point, away from Γ, VASP relaxed 51 defect structures with PBEsol, and then, with r²SCAN+rVV10, the best at each charge that the defect held. A relaxation stops, often at its first step in the second functional, once it is predicted to gain under 4 meV more in the first or 8 meV in the second, and that gain is counted. One that runs out of steps may have up to 50 meV left. The size correction (after Kumagai and Oba) uses a static permittivity of 9.9 to 11.5 by axis, from our DFT code's perturbation theory with r²SCAN. That functional gives this crystal a direct gap of only 0.28 eV, so the permittivity is a rough one, from a coarse k-mesh that avoids the points of high symmetry.", "VASP then ran HSE06 on five of the defect's structures and on the perfect cell, with the atoms held. Those are the states that were stable in r²SCAN or might become so, and the hybrid hasn't tested any other charge. The valence-band top is the perfect cell's highest level, moved by HSE06's own step from its k-point to the true top, and the gap of 0.8 eV is HSE06's by our DFT code. These values leave out spin–orbit coupling, which narrows the ground state's gap by 0.03 eV. The step from the perfect cell's highest filled level to the valence-band top is 0.21 eV, by two HSE06 runs in our DFT code on r²SCAN+rVV10's structures: the perfect supercell at its one k-point, and the crystal's own cell on a k-mesh. Having only one k-point shifts that level, usually downwards through the exact exchange, and counting the step from it cancels that error.", "A hybrid can put a charge's structures and spins in another order than r²SCAN+rVV10 does, and tends to favour bonds between anions. So any other one that r²SCAN+rVV10 had relaxed was to be repeated too, if by r²SCAN+rVV10's differences of energy it would come within 0.2 eV of being stable in HSE06, within 0.5 eV at a charge that HSE06 hadn't yet run, or within 0.8 eV where it has more such bonds than r²SCAN+rVV10's choice. That added one run, at a charge of 0, but that changes none of the stable states.", "As the Fermi level rises through the gap, the defect's charge goes from +2 to +1, then 0. (+2/+1) lies 0.37 eV above the valence-band top and 0.46 eV below the conduction-band bottom. (+1/0) lies 0.69 eV above the valence-band top and 0.13 eV below the conduction-band bottom. No negative state was found to be stable in the gap.", "Counting from the valence-band top, the study from r²SCAN+rVV10's energies, in the same gap, has (+2/+1) at 0.27 eV; (+1/0) at 0.66 eV.", "At a charge of 0, one Se atom nearby moves 3.2 Å, into the empty site, and then has 1 S at 2.41 Å and 2 Se at 2.59 Å. At a charge of +1, with one unpaired electron and 80% of the atoms' spin on three Se and one S, one Se atom nearby moves 2.8 Å, into the empty site, and then has 1 S at 2.37 Å and 2 Se at 2.50 to 2.53 Å. At a charge of +2, one Se atom nearby moves 2.6 Å, into the empty site, and then has 1 S at 2.27 Å and 2 Se at 2.41 Å.", "At a charge of +2 and 0 at least one starting structure didn't settle, or rearranged the whole cell, and is left out. At a charge of −2 or above, the vacancy's holes can bond the anions around it in many ways. So further starting structures brought those anions together, or moved one towards the empty site. The most promising new structures, if any, were also relaxed in r²SCAN+rVV10, and count where it finds them clearly lower. A still lower one isn't ruled out. Not every starting structure settled in the search for a distortion that traps an electron at a charge of +2, so a lower state at a charge of +1 may have been missed.", "At a charge of 0, +1 and +2 it has in effect become Se on Sn's site beside a vacancy of Se. No barrier to that change was calculated, so a plain vacancy may persist, with other levels. Only the nearest neighbours are listed, so longer bonds may be left out."]}, "run_times": {"this_property": ["Our DFT code, r²SCAN single point, 2 runs (8 atoms): 12 s (45 k-points) and 30 s (180 k-points) on 4 vCPUs (AMD EPYC).", "Our DFT code, r²SCAN single point with band energies (8 atoms, 120 k-points, bands at 172 k-points): 19 s on 16 vCPUs (AMD EPYC).", "Our DFT code, r²SCAN single point with band energies, 2 runs (8 atoms): 17 s (100 k-points, bands at 4 k-points) and 21 s (120 k-points, bands at 5 k-points) on 4 vCPUs (AMD EPYC).", "Our DFT code, HSE06 single point with band energies, 2 runs (8 atoms, 75 k-points): 1.8 min (bands at 1 k-point) and 2.6 min (bands at 5 k-points) on 16 vCPUs.", "Our DFT code, HSE06 single point (8 atoms, 75 k-points): 2.3 min on 16 vCPUs (Intel Xeon).", "Our DFT code, r²SCAN DFPT permittivity and Born charges with their ground state (8 atoms, 45 k-points): 2.2 min on 16 vCPUs (AMD EPYC).", "Our DFT code, r²SCAN DFPT Γ-point phonons with their ground state (8 atoms, 45 k-points): 7.6 min on 16 vCPUs (AMD EPYC).", "pydefect, finite-size charge corrections, 56 runs: 2 to 5 s each on 4 vCPUs, summing to 2.1 min.", "Our DFT code, HSE06 single point of the perfect supercell for the step to the valence-band top (48 atoms, 1 k-point): 33 s on 16 vCPUs (Intel Xeon).", "Our DFT code, HSE06 single point with band edges for the step to the valence-band top (8 atoms, 100 k-points): 34 s on 16 vCPUs (Intel Xeon).", "Its runs, timed or not, include those on the perfect crystal, and the semilocal search for the defect's structures."]}}